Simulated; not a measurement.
{"material": "amorphous Si₆₁Al₃₉ oxynitride with 31% N", "family": "silicate glasses and oxynitrides", "design": {"base": "Si", "second": "Al", "second_percent": 39, "third": null, "third_percent": 0, "fourth": null, "fourth_percent": 0, "nitrogen": 31}, "nominal_atomic_percent": {"Al": 15.22, "N": 18.9, "O": 42.08, "Si": 23.8}, "method": "The learned potential PET-MAD-S 1.6 cooled 6 melts of about 100 atoms (starting temperature 3700 to 4200 K) at 82 to 93 K/ps, with its pressure corrected to DFT's, to 45% of their starting temperature, and then to 300 K in a few ps. r²SCAN+rVV10 then relaxed each glass's atoms and volume at 0 K. Springs kept the hot anions from pairing. So fast a quench leaves more disorder than a real glass has, and the composition may really crystallise or unmix. VASP then calculated the cells in r²SCAN+rVV10 at one k-point, without spin. A cell counts as relaxed if no force is over 0.15 eV/Å. A learned potential proposes how the ions follow a strain or a field, and directions in which it slides are pinned. That can leave one cell's modulus a fifth too high. The moduli are Voigt's averages, an upper bound. Neighbours are counted within 1.32 times the cation's usual distance to its three nearest anions, and their means are over the cations. The mean bond length averages each kind of bond's median. The formation energy is from the elements' crystals and molecules, whose runs had their own cutoff and k-meshes, with no correction. The electrons' responses are plain r²SCAN's. The spectrum is of independent electrons on a finer mesh, with the empty bands raised by HSE06's shift. Tauc's line is fitted where α is 30,000 to 200,000 per cm, and no gap is given where it ends well below the cells' lowest transitions. The index is at 633 nm, from ε∞ in a finite field, with that spectrum's dispersion.", "check_against_measurements": {"summary": "Against measurements on dense films and bulk glasses of oxides and oxynitrides, this method's mean error, and its root-mean-square error in a change, were: density 1% low and 5% (45 cases); Young's modulus 18% low and 21% (29 cases); index 1% high and 3% (34 cases); dielectric constant κ 3% low and 37% (76 cases); Tauc gap 13% low and 23% (31 cases, and 1 with no value). Over amorphous materials of all sorts, they were 1% high and 2% for 50 bond lengths, and 1% high and 13% for 53 coordination numbers. No formation energy or thermal conductivity was compared.", "properties": {"density": {"bar": "met", "least_change_taken_as_resolved": "12%"}, "Young's modulus": {"bar": "missed, with an error in a change of 21% (23% among films), against a bar of 11% and 64% for predicting no change", "least_change_taken_as_resolved": "26%"}, "refractive index": {"bar": "missed, with an error in a change of 4.1% among films, against a bar of 3.5% and 19% for predicting no change", "least_change_taken_as_resolved": "7%"}, "dielectric constant κ": {"bar": "missed, with an error in a change of 37% (45% among films), against a bar of 15% and 90% for predicting no change", "least_change_taken_as_resolved": "57%"}, "Tauc gap": {"bar": "missed, with an error in a change of 23%, against a bar of 9% and 39% for predicting no change", "least_change_taken_as_resolved": "26%"}, "mean bond length": {"bar": "missed, with an error in a change of 2.7% among films, against a bar of 2% and 22% for predicting no change", "least_change_taken_as_resolved": "4%"}, "mean coordination number": {"bar": "missed, with an error in a change of 13% (15% among films), against a bar of 10% and 69% for predicting no change", "least_change_taken_as_resolved": "17%"}}}, "density_g_per_cm3": {"mean": 2.835, "standard_error": 0.038, "cells": 6}, "youngs_modulus_gpa": {"mean": 141.48, "standard_error": 6.063, "cells": 6}, "refractive_index": {"mean": 1.722, "standard_error": 0.008, "cells": 4}, "static_dielectric_constant": {"mean": 6.714, "standard_error": 0.176, "cells": 4}, "tauc_gap_ev": {"mean": 5.358, "standard_error": 0.122, "cells": 4}, "mean_coordination": {"mean": 4.137, "standard_error": 0.023, "cells": 6}, "mean_bond_length_angstrom": {"mean": 1.737, "standard_error": 0.002, "cells": 6}, "formation_energy_ev_per_atom": {"mean": -2.365, "standard_error": 0.009, "cells": 6}, "reuss_lower_bound_on_youngs_modulus_gpa": 134.129, "neighbours": {"Al": {"N": {"number": 1.385, "median_distance_angstrom": 1.869}, "O": {"number": 2.923, "median_distance_angstrom": 1.813}}, "N": {"Al": {"number": 1.115, "median_distance_angstrom": 1.869}, "Si": {"number": 2.071, "median_distance_angstrom": 1.717}}, "O": {"Al": {"number": 1.06, "median_distance_angstrom": 1.813}, "Si": {"number": 1.347, "median_distance_angstrom": 1.641}}, "Si": {"N": {"number": 1.648, "median_distance_angstrom": 1.717}, "O": {"number": 2.38, "median_distance_angstrom": 1.641}}}, "spectrum": {"note": "Near and below the gap it includes the defect states that so fast a quench leaves.", "photon_energy_ev": [4.4, 4.9, 5.4, 5.9, 6.4, 6.9, 7.4, 7.9, 8.4], "epsilon_2": [0.004, 0.021, 0.056, 0.127, 0.249, 0.45, 0.696, 1.137, 1.555]}, "notes_on_the_results": {"remarks": ["HSE06's highest filled and lowest empty levels at Γ, which may be a defect's, lie 4.19, 4.05, 4.22, 4.42 eV apart in the cells. It puts the six levels on each side of the gap 0.97 eV further apart, on average, than r²SCAN does.", "Tauc's line is fitted to the cells' mean r²SCAN spectrum of independent electrons, raised by that much, where α is 30,000 to 200,000 cm⁻¹. α first reaches 10,000 cm⁻¹ at 5.50 eV and 100,000 cm⁻¹ at 7.15 eV.", "The cells' own indices are 1.723, 1.745, 1.708, 1.712, and those cells' mean density is 2.820 g/cm³."]}, "run_times": ["melt and quench on the learned potential PET-MAD-S 1.6 (with VASP's single points, to correct its pressure), 6 runs (97 to 100 atoms): 4,399 to 7,328 s each on 4 vCPUs (AMD EPYC).", "r²SCAN+rVV10 relaxation in VASP, 6 runs (97 to 100 atoms): 188 to 304 s each on 16 vCPUs (AMD EPYC, Intel Xeon).", "r²SCAN response to a field in VASP, 4 runs (100 atoms): 439 to 1,167 s each on 16 vCPUs (AMD EPYC, Intel Xeon).", "r²SCAN+rVV10 force constants in VASP, 4 runs (100 atoms): 307 to 360 s each on 16 vCPUs (AMD EPYC, Intel Xeon).", "r²SCAN+rVV10 elastic constants in VASP, 6 runs (97 to 100 atoms): 430 to 1,053 s each on 16 vCPUs (AMD EPYC, Intel Xeon).", "HSE06 levels in VASP, 4 runs (100 atoms): 121 to 145 s each on 16 vCPUs (AMD EPYC).", "r²SCAN optical spectrum in VASP, 4 runs (100 atoms): 274 to 569 s each on 16 vCPUs (AMD EPYC, Intel Xeon)."]}